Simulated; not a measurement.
{"formula": "GaGeBr", "space_group": "Cmcm", "property": "relaxed structure and formation energy", "method": {"name": "r²SCAN+rVV10", "program": "dft", "known_error": "On layered crystals in our tests, it missed measured formation enthalpies by 0.08 eV per atom and volumes by 1.9% on average. Its competing phases and elements may have used any of our builds. Put on one zero, their energies agreed within 0.13 meV per atom in nine of ten, but about one magnetic run in fifty ended in another state."}, "notes": ["A learned potential took the relaxation's first steps, and DFT finished it. No distortion of lower symmetry was looked for, except any that an order of spins or orbitals brings, so the crystal may be unstable against one.", "The hull is built from a list of measured and predicted phases of these elements, in the same method. Most of those were relaxed by a learned potential and then loosely by DFT, which in a few left the potential's cell as it was.", "Our list of phases has no other structure of this formula, so none was compared."], "caution": "Some of these results are doubtful; see the notes after them.", "values": {"formation_energy_eV_per_atom": -0.432, "energy_above_hull_meV_per_atom": 0, "cohesive_energy_eV_per_atom": 3.29, "band_gap_eV": 0.53, "gap_is_direct": true, "least_direct_gap_eV": 0.53, "density_g_per_cm3": 4.64, "volume_Å3_per_atom": 26.5, "magnetic_order": "none", "dimensions_of_bonding": 2, "is_polar": false, "nearest_neighbours_Å": {"Ga–Ge": 2.43, "Ga–Br": 2.54}, "neighbours": {"Ga": "2 Ge at 2.43 Å and 2 Br at 2.54 Å [GaGe₂Br₂ tetrahedron, angles 99 to 122°]", "Ge": "2 Ga at 2.43 Å and 2 Ge at 2.44 Å", "Br": "2 Ga at 2.54 Å (99° apart)"}, "shortest_distances_of_other_pairs_Å": {"Ga–Ga": 3.87}, "lowest_mixture_of_other_formulas": [{"formula": "GaBr2", "space_group": "C2/m", "share_of_atoms": 0.5, "formation_energy_eV_per_atom": -0.838, "structure_is_from": "Alexandria"}, {"formula": "Ge", "share_of_atoms": 0.333}, {"formula": "Ga", "share_of_atoms": 0.167}], "energy_above_that_mixture_meV_per_atom": -13}, "structure": {"cell": {"a": 4.248, "b": 19.35, "c": 3.869}, "sites": [["Ga", "4c", 0, 0.099, 0.25], ["Ge", "4c", 0, 0.5383, 0.25], ["Br", "4c", 0, 0.8162, 0.25]], "relaxed_in": "r²SCAN+rVV10", "before_relaxation": {"source": "a calculated one from the Alexandria database", "space_group": "Cmcm", "cell": {"a": 4.342, "b": 20.69, "c": 3.947}, "sites": [["Ga", "4c", 0, 0.0941, 0.25], ["Ge", "4c", 0, 0.5361, 0.25], ["Br", "4c", 0, 0.8259, 0.25]]}}, "notes_on_the_results": {"notes": ["With a gap as narrow as this crystal's, r²SCAN+rVV10 can put the wrong valley lowest, as it does in Ge.", "The strongest bonds, judged by their lengths, form layers, and the shortest contact between those is Br–Br at 3.85 Å.", "The formation energy is relative to α-Ga, diamond Ge and solid Br₂.", "No moments survive from a start with parallel spins.", "The band gap is direct, at the zone-boundary point k = (0, 1, 0). Here k is in the reciprocal axes of the conventional cell.", "At its size, the gap in r²SCAN+rVV10 is typically 20 to 40% too narrow, by our tests, and can be under half the real one."]}, "run_times": {"relaxation_and_ground_state": ["The learned potential PET-MAD, first guess at the structure, which DFT may not use (6 atoms): 12 s on 4 vCPUs (AMD EPYC).", "r²SCAN+rVV10 single point (6 atoms, 60 k-points, spin-polarised): 6 s on 4 vCPUs (AMD EPYC).", "r²SCAN+rVV10 relaxation (6 atoms, 120 k-points, 7 steps): 16 s on 4 vCPUs (AMD EPYC).", "r²SCAN+rVV10 relaxation (6 atoms, 270 k-points, 3 steps): 6 s on 16 vCPUs (AMD EPYC).", "r²SCAN+rVV10 single point with band energies (6 atoms, 128 k-points, bands at 151 k-points): 7 s on 16 vCPUs (AMD EPYC).", "r²SCAN+rVV10 single point with band energies (6 atoms, 128 k-points, bands at 4 k-points): 7 s on 4 vCPUs (AMD EPYC).", "Together these used 6.2 vCPU-minutes."]}}